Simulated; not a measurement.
{"formula": "C6H4Cl2N2NiS", "space_group": "Pmma", "property": "lattice thermal conductivity", "of": {"temperature_K": 300}, "method": {"name": "the phonons' Boltzmann equation with three-phonon, four-phonon and isotope scattering but none by spins, and wave-like tunnelling between branches, on forces from r²SCAN+rVV10", "program": "The DFT code, phono3py 4.13 and FourPhonon 1.3, with our own scripts for the force constants", "known_error": "Our test against measurement left out runs that failed such a check."}, "notes": ["The forces are those of the antiferromagnetic state that was calculated, at 0 K. Heat that the spins carry is left out, and so is their scattering of phonons. That scattering would lower the lattice's part, above all where the spins are disordered. In our test at 300 K, MnF₂, MnO and MnTe, and NiO and Fe₂O₃ with a U, came out at 0.7 to 1.4 times their measured conductivities, but Cr₂O₃ at 3.4 times.", "An element's sites are numbered in the order in which the structure lists them.", "Wavevectors q are in the reciprocal axes of the conventional cell.", "The remaining notes are on the crystal's structure and ground state.", "Without a U, the gap in r²SCAN+rVV10 of a compound with moments on an open d shell can be several times too narrow.", "r²SCAN+rVV10 can choose the wrong magnetic order, or give one to a crystal that really has none."], "caution": "Some of these results are doubtful; see the notes after them.", "structure": {"cell": {"a": 12.598, "b": 3.53, "c": 8.707}, "sites": [["Ni", "2a", 0, 0, 0], ["C", "4i", 0.1361, 0, 0.3741], ["C", "4i", 0.1929, 0, 0.2347], ["C", "4i", 0.1937, 0, 0.5074], ["N", "4i", 0.1527, 0, 0.0908], ["H", "4i", 0.0505, 0, 0.3731], ["H", "4i", 0.1525, 0, 0.6166], ["S", "2e", 0.25, 0, 0.9691], ["Cl", "4j", 0.0516, 0.5, 0.8269]], "relaxed_in": "r²SCAN+rVV10", "starting_structure": "a measured one from the Crystallography Open Database"}, "values": {"conductivity_W_per_m_K": null}, "ground_state": {"method": "r²SCAN+rVV10", "program": "dft", "energy_above_hull_meV_per_atom": 249, "magnetic_order": "antiferromagnetic"}, "notes_on_the_results": {"notes": ["The conductivity isn't settled, since much of the heat would pass by tunnelling between modes, which this method overestimates in a crystal of weakly bound layers, chains or molecules.", "The solution itself came to 1.38 W/(m K), as a mean over directions. That and the figures below may be far off, and count as no values. The force constants were fitted to the forces in 46 randomly displaced supercells, with Born charges found by perturbation theory with PBEsol+U, on the crystal as relaxed in that, with a U of 6.2 eV on Ni.", "By direction, the solution came to 1.43 W/(m K) along a, 1.84 along b and 0.86 along c. The lowest isn't settled, since much of it is tunnelling between modes, which this method overestimates across weakly bound layers or chains.", "The heat capacity is 1.67 MJ/(m³ K). In displacements as large as classical thermal motion's, the cubic forces are 12% of the harmonic ones. The strongest bonds set that figure, which says little of a loosely held atom. Over all the modes, most of which carry little heat, the phonons' widths are on average 5.9% of their frequencies, and would be 1.6% without four-phonon scattering. Four-phonon collisions make 28% of the scattering of those that carry the heat.", "Half of the heat is carried by phonons below 66 cm⁻¹, and nine tenths below 187, in a spectrum that reaches 3228 and whose widest gap runs from 1628 to 3176. Half is carried by free paths of over 4.7 nm, in modes that hold 2.9% of the heat capacity. Half is carried by phonons that are faster than 2.1 km/s, and half by those that live longer than 1.9 ps. These medians follow whichever modes still carry the heat, so more scattering can raise them.", "By frequency, in steps of 25 cm⁻¹ from zero, the shares of the heat are 7, 31, 19, 14, 8, 6, 4, 3, 2 and 3%, with 4% above 250. By branch, counted from the lowest at each wavevector, the first 6 carry 11, 12, 16, 9, 4 and 5%, and the other 90 together 42%.", "These are the 8 modes with the largest shares of the heat on this mesh of 165 wavevectors, each with its number of equivalent wavevectors, its frequency, speed and lifetime, and their joint share: branch 3 at q = (0, 1/11, 0), ×2, 41 cm⁻¹, 4.5 km/s, 9.0 ps, 5.1%; branch 3 at q = (0, 1/11, 1/5), ×4, 41 cm⁻¹, 4.1 km/s, 6.3 ps, 4.8%; branch 2 at q = (0, 1/11, 1/5), ×4, 27 cm⁻¹, 2.6 km/s, 8.5 ps, 2.6%; branch 4 at q = (0, 0, 1/5), ×2, 28 cm⁻¹, 3.2 km/s, 9.3 ps, 2.3%; branch 1 at q = (0, 1/11, 1/5), ×4, 20 cm⁻¹, 2.1 km/s, 10 ps, 2.1%; branch 7 at q = (1/3, 0, 1/5), ×4, 63 cm⁻¹, 3.5 km/s, 3.1 ps, 1.8%; branch 7 at q = (1/3, 1/11, 2/5), ×8, 69 cm⁻¹, 3.3 km/s, 2.2 ps, 1.7%; branch 7 at q = (1/3, 1/11, 1/5), ×8, 66 cm⁻¹, 2.9 km/s, 2.2 ps, 1.6%. The modes nearest Γ also stand for the longer waves that the mesh misses, so their shares, and those of the lowest frequencies, depend on the mesh. The four-phonon rates are sampled at random, so the lifetime and share of a mode that is scattered mostly that way can be far off.", "It would be 63% higher without four-phonon scattering, 1% higher with one isotope of each element, and 3% lower by relaxation times, which treat every collision as resisting the flow. The rise without four-phonon scattering is more than those collisions' share suggests, partly since it rests on modes with little other scattering, which are sampled coarsely. Tunnelling between modes gives 34% of it, or 0.47 W/(m K), which is left out of the shares of the heat above. Our own correction for the longest sound waves, which phono3py's mesh samples poorly, gives 7% of the conductivity. In grains of 100 nm, whose walls scatter every phonon, it is 1.29 W/(m K), or 93% as much. That includes 0.47 W/(m K) of tunnelling, which was calculated again with the walls' scattering added to the modes' widths. Of the heat in those grains, tunnelling aside, half is carried below 69 cm⁻¹ and nine tenths below 193, and the lowest three branches carry 37%. Tunnelling isn't calculated again for the mean values without four-phonon scattering and with one isotope of each element, but is held at 0.47 W/(m K).", "By the fitted force constants, the lowest optical mode at Γ is 19 cm⁻¹, moving the atoms mostly along b, with 34% of its kinetic energy on Cl, 31% on Ni and 22% on C (15% on C1); and the lowest mode of the waves that double the cell, at q = (1/2, 0, 0), is 10 cm⁻¹, moving the atoms mostly along b, with 30% of its kinetic energy on Cl, 26% on Ni, 21% on C (11% on C1) and 10% on N. Under 40 cm⁻¹ the fit can be off by tens of cm⁻¹, and can hide a weak instability. A mode can be low because its atoms are heavy, so these shares needn't show which atom is held most loosely.", "At 300 K its phonons are strongly damped. Heat then also shifts their frequencies, which is left out, and can change the value by a third or more. The widths and the four-phonon share may be too high, and the conductivity too low, since the crystal has stiff bonds, with phonons up to 3228 cm⁻¹, and where such bonds swing, as in a molecular ion, this method can overstate four-phonon scattering. Hydrogen's zero-point motion is large, and its effect on the force constants is left out. In our test, r²SCAN gave LiH 1.5 times its measured conductivity, and NaH 3 times a pressed pellet's.", "In its harmonic spectrum, by frozen waves, a mode at Γ or on the zone's boundary is too soft, beside the calculation's noise, to be sure of its frequency or that it's real."]}, "run_times": {"this_property": ["Drawing of randomly displaced supercells: 2 s on 4 vCPUs (AMD EPYC).", "r²SCAN+rVV10 single point, 50 runs (spin-polarised): from 19 s (96 atoms, 2×2×2 k-mesh) to 83 s (160 atoms, 12 k-points) on 16 vCPUs (AMD EPYC), summing to 32 min.", "PBEsol+U single point (32 atoms, 32 k-points, spin-polarised): 31 s on 4 vCPUs (AMD EPYC).", "PBEsol+U relaxation, 2 runs (32 atoms, spin-polarised): 21 s (96 k-points, 2 steps) and 28 s (32 k-points, 10 steps) on 16 vCPUs (AMD EPYC).", "PBEsol+U single point with band energies, 4 runs (32 atoms, 96 k-points, spin-polarised): from 17 s (bands at 13 k-points) to 32 s (bands at 69 k-points) on 16 vCPUs (AMD EPYC), summing to 89 s.", "PBEsol+U DFPT permittivity and Born charges with their ground state (32 atoms, 48 k-points, further k-points of its own for the field's response, spin-polarised): 73 s on 16 vCPUs (AMD EPYC).", "phono3py and FourPhonon, phonon Boltzmann transport with three-phonon scattering and randomly sampled four-phonon processes, after a fit of force constants to given forces (32 atoms, 165 three-phonon q-points): 5.5 min on 16 vCPUs (AMD EPYC).", "Together these used 11 vCPU-hours."]}}